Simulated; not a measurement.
{"formula": "TlWH2Cl8", "space_group": "P-1", "property": "magnetic ordering temperature, exchange couplings and magnons", "method": {"name": "r²SCAN+U+rVV10 (U = 3 eV on W) fit to collinear orders' energies, with a classical Monte Carlo", "program": "The DFT code and UppASD 6.0.2", "known_error": "On oxides and fluorides with a U it was mostly too low, and came within a quarter of the measured ordering temperature for 7 of 9 in our first test but only 1 of 11 in a second, where it gave 0.1 to 2 times the measured one, and it was far too high for a ferromagnetic iodide."}, "notes": ["These values belong to the calculated collinear order, which may well not be the real one, and another order would have others.", "The couplings are from the energies of collinear orders, with the relaxed crystal held. 14 runs were made, in cells of up to 24 atoms. The k-meshes have 18 to 27 points.", "The model leaves out anisotropy, which can hold a collinear order against a small gain.", "The Curie–Weiss temperature is much rougher than an ordering temperature, and can have the wrong sign where couplings compete.", "A coupling's neighbours are the number of such pairs that an atom of its first site has, on average.", "With the same couplings, quantum spins S would have mean-field and Curie–Weiss temperatures (S + 1)/S times as large as these classical ones.", "With a U the couplings and magnons may still be too strong. Classical spins order too low, which can hide that in the temperature.", "The values leave out spin–orbit coupling.", "The remaining notes are on the crystal's structure and ground state.", "The magnetic orders were compared without spin–orbit coupling, which is strong on W, and can change which is lowest.", "r²SCAN+U+rVV10 can choose the wrong magnetic order, or give one to a crystal that really has none.", "A U can give moments to a compound with one d electron that really has none, as it does the metal SrVO₃, and VO₂, whose ions really pair."], "caution": "Some of these results are doubtful; see the notes after them.", "structure": {"cell": {"a": 6.277, "b": 5.984, "c": 7.676, "alpha": 77, "beta": 84.39, "gamma": 79.47}, "sites": [["Tl", "1a", 0, 0, 0], ["W", "1g", 0, 0.5, 0.5], ["H", "2i", 0.4098, 0.3785, 0.1893], ["Cl", "2i", 0.2054, 0.1354, 0.5562], ["Cl", "2i", 0.3019, 0.6521, 0.3377], ["Cl", "2i", 0.1076, 0.5573, 0.7702], ["Cl", "2i", 0.4541, 0.2043, 0.107]], "relaxed_in": "r²SCAN+U+rVV10 (U = 3 eV on W)", "starting_structure": "a calculated one from the Alexandria database"}, "values": {"curie_temperature_K": null, "mean_field_temperature_K": null, "curie_weiss_temperature_K": 3.0, "model_keeps_the_order": false, "magnon_bandwidth_meV": null, "mean_spins_with_what_they_induce_μB": {"W": 1.0}, "chief_couplings": [{"pair": "W–W", "distance_Å": 5.98, "neighbours": 2, "J_meV": 0.45}, {"pair": "W–W", "distance_Å": 7.68, "neighbours": 2, "J_meV": -0.09}, {"pair": "W–W", "distance_Å": 7.84, "neighbours": 2, "J_meV": 0.03}]}, "ground_state": {"method": "r²SCAN+U+rVV10", "program": "dft", "energy_above_hull_meV_per_atom": 13, "magnetic_order": "ferromagnetic", "kind_of_order_is_decided_in_this_method": false}, "notes_on_the_results": {"notes": ["They are fitted to E = −Σ J e·e over pairs of unit vectors, so a positive J favours parallel spins. There are 5 couplings, out to 8.6 Å, which take in those of longer bonds. Of the couplings, 2 are too small to tell from none, and taken as none. The fit misses the energies by 0.01 meV per spin, where those energies span 1.1 meV per spin. One of the orders lies 0.17 meV per spin below the calculated order.", "All of one atom's couplings add up to: W +0.77 meV.", "Cooled in UppASD, the model ends in another collinear order, 0.18 meV per spin below this order. That gain is 31.4% of the cooled state's energy. In that state the W–W pairs at 7.68 Å that are parallel in this order have a mean cosine of −1.00.", "In a classical Monte Carlo (UppASD) the cooled state orders at 2.2 K, against 4.3 K in mean field. Since that state isn't the collinear order that was calculated, neither of its temperatures is given as a value.", "The remaining notes are on the crystal's structure and ground state.", "The crystal's relaxation moved far from the starting structure.", "The crystal's strongest bonds, judged by their lengths, formed chains before its relaxation, and now form a three-dimensional network.", "Started from a learned potential's guess instead, DFT relaxes the crystal into another form, with space group P-1 and 23.08 Å³ per atom, which is 3 meV per atom lower.", "The gap in r²SCAN+U+rVV10 may be too narrow, but a U on Mo or W can also open a gap in a crystal that is really a metal."]}, "run_times": {"this_property": ["r²SCAN+U+rVV10 single point, 14 runs (24 atoms, spin-polarised): from 10 s to 24 s (both of those: 20 k-points) on 16 vCPUs, summing to 3.9 min.", "UppASD, classical Heisenberg Monte Carlo temperature scan with the model's ground state (1 spin and 3 couplings per cell, supercells of some thousands of spins): 28 s on 16 vCPUs (AMD EPYC).", "Together these used 69 vCPU-minutes."]}}